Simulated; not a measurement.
{"material": "amorphous SiO₂/largely crystalline HfO₂ with an oxide layer of 75% Sn and 25% Sc", "family": "dipole layers between amorphous silica and largely crystalline hafnia", "design": {"dopant": "Sc", "codopant": "Sn", "share": 75}, "added_cations_1e14_per_cm2": {"Sc": 1.81, "Sn": 5.44}, "method": "Learned potentials made this structure. NEP89 quenched the two films, and PET-MAD relaxed them, and then, with every mass set to 25 u, melted the middle of the stack at 5000 K, held it at 3200 K for 4.5 ps, cooled it to 1400 K in 9 ps and then to 100 K, and relaxed it. r²SCAN at 500 eV (PAW, Γ point, dipole correction) then relaxed it for up to 12 steps, towards 0.12 eV/Å. Atoms tagged 0 stayed where the potentials put them, and those tagged 2 moved as one body. The undoped stacks' and crystalline oxides' values were calculated beforehand in the DFT code, with the same PAW files. A threshold shift is the vacuum step of a blank, which is the same stack with a layer of HfO₂, less this stack's.", "check_against_measurements": "This method missed its check: for six elements, differences between mean shifts were 0.32 V off, where 0.25 was allowed and predicting no change gives 0.44. That supports a large change's direction, and not its size. The other quantities are unchecked. Measured with Sc alone, in other stacks: −0.05 V for a whole film of its oxide, with fixed charge taken out (Adachi et al., ECS Transactions 11(4), 157, 2007). No measured shift was compared for Sn.", "limits": "There is no silicon channel, gate metal or fixed charge, and the layer was put at the interface by hand. The potentials have no explicit long-range electrostatics. PET-MAD's energies favour large dipoles more than r²SCAN's do, so it probably exaggerates differences between layers. The slab's free faces can set its gap. The melt's height is fixed by an assumed volume for each oxide, which the added thickness mostly repeats.", "note": "This is one small glass. Its step scatters from glass to glass by 0.6 to 1.2 V, depending on the layer, so only the mean of many is a prediction. A state's shares are as the DFT code divides it among the atoms, and another division would give other shares.", "zero_of_the_shifts": "The blank only adds HfO₂ to HfO₂, which should shift nothing, yet its vacuum step lies 0.26 ± 0.05 V from that of the stack with no layer, for an unknown cause. So the zero of these shifts is unsure by about that much, and those from the blank were mostly more negative than the measured ones. This layer's mean shift is negative from the blank and positive from the stack with no layer, so the calculation doesn't show which way it moves a threshold.", "threshold_shift_of_all_cells_V": {"mean": -0.063, "standard_error": 0.071, "cells": 120, "mean_from_the_stack_with_no_layer": 0.221}, "r2SCAN": {"vacuum_step_hafnia_less_silica_eV": -1.386, "slab_gap_eV": 3.032, "highest_filled_state_shares": {"Si": 0.0, "O": 0.95, "Hf": 0.04, "Sn": 0.0, "Sc": 0.0}, "lowest_empty_state_shares": {"Si": 0.04, "O": 0.59, "Hf": 0.02, "Sn": 0.34, "Sc": 0.01}, "threshold_shift_V": -1.016, "largest_force_left_eV_per_angstrom": 0.106, "dopants": {"Sc": {"effective_coordination_number": 5.06, "oxygen_bond_angstrom": 2.066, "share_of_its_oxygens_on_Si": 0.1, "share_of_its_oxygens_on_Hf": 0.7}, "Sn": {"effective_coordination_number": 5.1, "oxygen_bond_angstrom": 2.033, "share_of_its_oxygens_on_Si": 0.44, "share_of_its_oxygens_on_Hf": 0.48}}, "Si_O_Si_bridges": 40, "oxygens_on_one_Si": 16, "O_O_bonds": 0}, "structure_from_the_learned_potentials": {"cell_angstrom": [10.5, 10.5, 29.0], "elements": "Si O O O O O Si Si Si O O Si O O O O Si O Si O O Si Si O O O Si O O Si O O Si Si O Si O Si O O Si Si Si O O O O O Si O O O O O O O O O Si O O O Si O Si O Si O O O Si O Hf Hf Hf O O O O O O O O O O O O Hf Hf Hf O O Hf Hf Hf O Hf Hf O Hf Hf O O O O O Hf O O O Hf Hf O Hf O O O Hf O Hf O O O O O O O O Hf O O O O O O Hf Hf Hf O Hf O O O O O O Sn O O Sn O O Sn O Sc O O O Sn O Sn O O Sn O O Sc", "tags": "11100010111010010101100000010100011110001100100101010010101101101001010122221122211221111112112221212121112211112111221221111222221221212221112211111111111111111111111", "positions_angstrom": [[9.507, 6.152, 11.063], [9.052, 5.205, 9.854], [5.241, 9.659, 10.131], [1.648, 9.165, 5.647], [3.771, 7.743, 5.269], [7.476, 1.032, 5.91], [8.572, 10.477, 13.944], [8.667, 5.42, 8.323], [9.374, 5.591, 13.932], [2.818, 10.142, 10.675], [4.398, 0.146, 14.142], [5.131, 8.196, 6.056], [8.625, 9.734, 12.483], [7.151, 5.95, 8.203], [3.136, 3.356, 7.212], [4.548, 3.92, 14.314], [9.757, 3.975, 6.301], [2.767, 5.172, 11.963], [4.71, 3.02, 7.184], [4.137, 2.59, 11.294], [1.899, 4.298, 9.444], [0.182, 9.459, 6.263], [2.316, 7.725, 5.965], [6.136, 0.165, 7.932], [9.752, 8.157, 5.926], [8.655, 4.036, 7.489], [6.038, 0.501, 6.373], [1.404, 0.73, 12.629], [9.465, 2.635, 5.496], [1.544, 4.583, 11.002], [4.958, 1.707, 6.246], [1.26, 6.576, 5.546], [10.224, 6.617, 6.111], [3.955, 9.002, 10.762], [9.644, 1.188, 14.069], [5.46, 2.704, 10.305], [5.292, 6.079, 13.026], [5.891, 5.716, 7.214], [1.317, 1.88, 8.514], [0.708, 3.971, 7.018], [6.435, 0.027, 9.519], [5.727, 0.325, 15.08], [0.189, 0.71, 8.673], [9.818, 6.382, 7.682], [5.442, 1.661, 16.04], [0.458, 9.828, 7.839], [9.933, 0.17, 5.547], [6.479, 1.431, 10.328], [9.016, 1.282, 6.264], [1.199, 8.703, 11.967], [6.062, 6.858, 6.04], [0.246, 0.253, 10.254], [9.345, 1.273, 7.884], [4.539, 5.926, 8.106], [3.545, 7.657, 9.928], [2.402, 7.455, 7.576], [9.208, 7.714, 10.83], [9.585, 5.311, 5.373], [1.335, 10.186, 11.351], [0.729, 3.359, 11.642], [4.741, 8.423, 7.627], [4.243, 8.382, 12.251], [8.09, 8.812, 11.258], [5.104, 2.772, 8.729], [5.659, 7.657, 12.796], [5.697, 9.625, 5.55], [1.774, 3.389, 8.083], [0.663, 5.994, 11.164], [5.662, 4.224, 6.615], [3.874, 2.382, 17.94], [3.788, 7.325, 8.382], [7.785, 9.713, 9.932], [4.207, 4.433, 23.291], [7.707, 9.686, 23.309], [5.957, 1.769, 22.194], [7.707, 0.654, 21.917], [4.184, 7.198, 18.216], [9.574, 9.839, 19.891], [5.959, 8.391, 23.678], [4.208, 3.18, 21.706], [7.711, 8.435, 21.724], [7.741, 4.981, 18.068], [2.376, 7.294, 20.081], [5.955, 5.58, 23.724], [5.954, 0.334, 23.73], [7.898, 10.131, 18.066], [6.02, 7.294, 20.09], [9.439, 6.022, 18.284], [4.172, 8.707, 19.577], [5.991, 6.203, 18.323], [5.944, 6.469, 16.304], [4.207, 0.653, 21.909], [7.435, 7.786, 15.791], [0.731, 3.556, 19.575], [4.207, 9.687, 23.306], [0.707, 0.654, 21.91], [0.707, 4.434, 23.296], [7.654, 3.457, 19.523], [4.21, 8.432, 21.722], [6.081, 0.607, 18.033], [7.706, 4.433, 23.295], [2.152, 2.473, 14.33], [2.457, 0.337, 23.727], [7.77, 2.088, 18.066], [9.424, 7.311, 16.615], [0.634, 5.001, 18.044], [2.459, 7.023, 22.203], [9.454, 3.141, 23.67], [2.489, 1.993, 20.073], [0.189, 6.589, 13.945], [2.409, 0.832, 18.296], [0.774, 8.621, 19.579], [9.46, 8.393, 23.68], [7.745, 8.766, 19.623], [9.434, 4.52, 19.829], [3.011, 6.905, 14.429], [7.708, 5.908, 21.911], [9.456, 1.772, 22.198], [4.172, 10.249, 18.171], [9.459, 7.024, 22.204], [2.459, 5.582, 23.724], [2.338, 9.836, 19.728], [9.396, 2.052, 20.113], [9.501, 7.273, 19.896], [0.656, 2.095, 18.193], [2.458, 3.141, 23.662], [0.703, 3.181, 21.712], [9.458, 0.336, 23.731], [2.457, 1.77, 22.193], [7.707, 3.181, 21.709], [5.729, 4.517, 19.445], [9.457, 5.581, 23.724], [0.709, 5.906, 21.91], [5.882, 1.998, 19.939], [0.708, 8.432, 21.722], [9.455, 0.867, 18.517], [0.707, 9.688, 23.305], [5.958, 7.024, 22.203], [5.956, 3.139, 23.663], [1.793, 7.08, 12.966], [0.498, 10.092, 17.686], [3.513, 4.789, 16.634], [4.209, 5.906, 21.906], [2.457, 8.394, 23.676], [6.145, 9.784, 16.277], [6.191, 8.204, 14.195], [4.625, 4.274, 12.334], [2.647, 1.053, 16.256], [8.155, 6.218, 14.747], [0.357, 2.612, 13.432], [8.86, 5.537, 12.379], [1.16, 7.619, 17.802], [2.453, 0.379, 14.379], [6.005, 9.785, 19.685], [2.454, 6.023, 18.207], [6.088, 4.077, 10.951], [9.887, 4.093, 14.323], [6.775, 7.942, 11.656], [0.257, 8.68, 16.2], [7.474, 7.572, 18.005], [4.182, 3.266, 19.688], [7.054, 0.537, 14.146], [2.609, 4.536, 19.59], [3.701, 2.872, 15.921], [1.492, 9.166, 14.752], [8.932, 9.365, 15.128], [4.478, 5.863, 15.107]]}, "structure_after_r2SCAN": {"cell_angstrom": [10.5, 10.5, 29.0], "elements": "Si O O O O O Si Si Si O O Si O O O O Si O Si O O Si Si O O O Si O O Si O O Si Si O Si O Si O O Si Si Si O O O O O Si O O O O O O O O O Si O O O Si O Si O Si O O O Si O Hf Hf Hf O O O O O O O O O O O O Hf Hf Hf O O Hf Hf Hf O Hf Hf O Hf Hf O O O O O Hf O O O Hf Hf O Hf O O O Hf O Hf O O O O O O O O Hf O O O O O O Hf Hf Hf O Hf O O O O O O Sn O O Sn O O Sn O Sc O O O Sn O Sn O O Sn O O Sc", "tags": "11100010111010010101100000010100011110001100100101010010101101101001010122221122211221111112112221212121112211112111221221111222221221212221112211111111111111111111111", "positions_angstrom": [[9.44, 6.12, 11.061], [9.045, 5.156, 9.85], [5.171, 9.755, 10.155], [1.648, 9.165, 5.647], [3.771, 7.743, 5.269], [7.476, 1.032, 5.91], [8.425, 10.462, 13.835], [8.667, 5.42, 8.323], [9.262, 5.587, 13.939], [2.73, 10.129, 10.637], [4.255, 0.074, 13.996], [5.131, 8.196, 6.056], [8.485, 9.687, 12.4], [7.151, 5.95, 8.203], [3.136, 3.356, 7.212], [4.45, 3.861, 14.244], [9.757, 3.975, 6.301], [2.711, 5.132, 11.947], [4.71, 3.02, 7.184], [4.147, 2.541, 11.272], [1.866, 4.314, 9.437], [0.182, 9.459, 6.263], [2.316, 7.725, 5.965], [6.136, 0.165, 7.932], [9.752, 8.157, 5.926], [8.655, 4.036, 7.489], [6.038, 0.501, 6.373], [1.29, 0.713, 12.571], [9.465, 2.635, 5.496], [1.487, 4.569, 10.993], [4.958, 1.707, 6.246], [1.26, 6.576, 5.546], [10.224, 6.617, 6.111], [3.903, 9.03, 10.748], [9.472, 1.2, 13.903], [5.475, 2.688, 10.296], [5.195, 6.061, 12.982], [5.891, 5.716, 7.214], [1.317, 1.88, 8.514], [0.708, 3.971, 7.018], [6.41, 0.036, 9.512], [5.57, 0.267, 14.948], [0.189, 0.71, 8.673], [9.818, 6.382, 7.682], [5.229, 1.588, 15.906], [0.458, 9.828, 7.839], [9.933, 0.17, 5.547], [6.53, 1.445, 10.309], [9.016, 1.282, 6.264], [1.09, 8.685, 11.889], [6.062, 6.858, 6.04], [0.161, 0.262, 10.237], [9.345, 1.273, 7.884], [4.539, 5.926, 8.106], [3.542, 7.673, 9.916], [2.402, 7.455, 7.576], [9.14, 7.669, 10.779], [9.585, 5.311, 5.373], [1.249, 10.17, 11.301], [0.64, 3.344, 11.589], [4.741, 8.423, 7.627], [4.178, 8.379, 12.223], [7.992, 8.745, 11.178], [5.104, 2.772, 8.729], [5.589, 7.624, 12.709], [5.697, 9.625, 5.55], [1.774, 3.389, 8.083], [0.594, 5.973, 11.211], [5.662, 4.224, 6.615], [3.671, 2.288, 17.803], [3.788, 7.325, 8.382], [7.725, 9.648, 9.854], [3.916, 4.38, 23.13], [7.416, 9.632, 23.148], [5.665, 1.715, 22.033], [7.416, 0.6, 21.755], [3.919, 7.137, 18.057], [9.327, 9.789, 19.711], [5.667, 8.338, 23.517], [3.917, 3.127, 21.545], [7.419, 8.382, 21.562], [7.419, 4.882, 17.913], [2.093, 7.228, 19.916], [5.663, 5.527, 23.562], [5.662, 0.281, 23.569], [7.612, 10.072, 17.941], [5.723, 7.237, 19.936], [9.082, 5.947, 18.174], [3.881, 8.641, 19.419], [5.701, 6.144, 18.188], [5.746, 6.494, 16.173], [3.916, 0.599, 21.748], [7.27, 7.792, 15.735], [0.439, 3.524, 19.412], [3.915, 9.634, 23.145], [0.415, 0.601, 21.748], [0.415, 4.381, 23.135], [7.352, 3.372, 19.363], [3.918, 8.379, 21.561], [5.786, 0.555, 17.914], [7.414, 4.379, 23.133], [2.046, 2.48, 14.234], [2.166, 0.284, 23.566], [7.484, 2.026, 17.9], [9.226, 7.393, 16.626], [0.336, 5.023, 17.914], [2.167, 6.97, 22.042], [9.162, 3.088, 23.508], [2.207, 1.95, 19.903], [0.043, 6.638, 13.98], [2.126, 0.767, 18.156], [0.512, 8.556, 19.412], [9.169, 8.34, 23.518], [7.48, 8.726, 19.487], [9.126, 4.468, 19.679], [2.877, 6.89, 14.393], [7.416, 5.855, 21.75], [9.165, 1.718, 22.037], [3.882, 10.164, 18.01], [9.167, 6.971, 22.043], [2.167, 5.528, 23.563], [2.051, 9.792, 19.596], [9.101, 1.997, 19.94], [9.235, 7.223, 19.756], [0.381, 2.077, 18.032], [2.167, 3.088, 23.5], [0.411, 3.128, 21.551], [9.167, 0.283, 23.57], [2.166, 1.717, 22.031], [7.415, 3.128, 21.548], [5.432, 4.46, 19.311], [9.165, 5.528, 23.563], [0.417, 5.852, 21.749], [5.608, 1.944, 19.789], [0.416, 8.378, 21.561], [9.178, 0.816, 18.347], [0.416, 9.635, 23.144], [5.666, 6.97, 22.041], [5.664, 3.086, 23.502], [1.646, 7.108, 12.965], [0.258, 10.083, 17.512], [3.35, 4.725, 16.536], [3.917, 5.853, 21.744], [2.166, 8.34, 23.515], [5.942, 9.719, 16.145], [6.186, 8.219, 14.054], [4.564, 4.249, 12.286], [2.418, 0.993, 16.129], [8.038, 6.154, 14.783], [0.24, 2.601, 13.368], [8.763, 5.551, 12.38], [1.092, 7.678, 17.59], [2.332, 0.326, 14.273], [5.714, 9.72, 19.535], [2.193, 5.979, 18.03], [6.061, 4.075, 10.952], [9.834, 4.098, 14.284], [6.673, 7.858, 11.524], [0.105, 8.648, 16.048], [7.237, 7.465, 17.919], [3.89, 3.221, 19.537], [6.909, 0.524, 14.048], [2.32, 4.477, 19.413], [3.524, 2.821, 15.805], [1.348, 9.113, 14.6], [8.802, 9.378, 15.032], [4.321, 5.805, 15.024]]}, "run_times": ["melt and quench of 2 cells with the learned potential PET-MAD, 64 runs (167 atoms): 2,119 to 5,516 s each on 4 vCPUs (AMD EPYC, Intel Xeon).", "r²SCAN relaxation, 127 runs (167 atoms): 116 to 1,240 s each on 16 vCPUs (AMD EPYC, Intel Xeon).", "HSE06 single point, 4 runs (167 atoms): 439 to 842 s each on 16 vCPUs (AMD EPYC, Intel Xeon)."]}